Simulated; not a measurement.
{"formula": "Ca2WO5", "space_group": "C2", "property": "Raman spectrum", "method": {"name": "harmonic modes at Γ, from force constants, Born charges and Raman tensors by perturbation theory in r²SCAN, with Placzek's formula for a powder's areas at 532 nm and 300 K, off resonance", "program": "The DFT code, with our own scripts for the modes, their symmetries and their areas", "known_error": "In our tests on 40 insulators, half of 110 measured Raman lines were met within 1.4%, and nine in ten within 7%; the line of largest area was the one that is measured strongest in 8 of 10 crystals (whose spectra we took from memory), and no efficiency was set against a measured one."}, "notes": ["Strongest means of largest area. Widths aren't calculated, and a narrow line may stand taller.", "Stability away from Γ wasn't calculated.", "The values leave out spin–orbit coupling.", "The remaining notes are on the crystal's structure and ground state.", "In a wide-gap oxide of Ti, V, Nb, Ta, Mo or W, the gap in r²SCAN is typically 0 to 15% below the measured edge of absorption, by our tests."], "caution": "The crystal's structure or ground state is in some doubt; see the notes after the results.", "structure": {"cell": {"a": 10.569, "b": 4.235, "c": 6.499, "beta": 124.26}, "sites": [["Ca", "4c", 0.1921, 0, 0.7394], ["W", "2a", 0, 0.0601, 0], ["O", "2a", 0, 0.4825, 0], ["O", "4c", 0.0452, 0.9807, 0.3191], ["O", "4c", 0.2108, -0.0009, 0.1251]], "relaxed_in": "r²SCAN", "starting_structure": "a calculated one from the Alexandria database"}, "values": {"lines_allowed_by_symmetry": 21, "strongest_line_cm-1": 835, "strongest_line_percent_of_area": 36, "strongest_line_efficiency_1e-9_per_cm_per_sr": 200, "total_efficiency_1e-9_per_cm_per_sr": 550, "lines": [{"frequency_cm-1": 158, "symmetry": "A", "area_percent_of_strongest": 10, "kinetic_energy_and_motion": "Ca 52%, O 32%, W 16%"}, {"frequency_cm-1": 242, "symmetry": "A", "area_percent_of_strongest": 19, "kinetic_energy_and_motion": "O 63%, Ca 27%"}, {"frequency_cm-1": 298, "symmetry": "A", "area_percent_of_strongest": 13, "kinetic_energy_and_motion": "Ca 82%, O 16%"}, {"frequency_cm-1": 443, "symmetry": "B", "area_percent_of_strongest": 35, "kinetic_energy_and_motion": "O 91%"}, {"frequency_cm-1": 481, "symmetry": "A", "area_percent_of_strongest": 22, "kinetic_energy_and_motion": "O 100%; bends WO₅ groups"}, {"frequency_cm-1": 583, "symmetry": "B", "area_percent_of_strongest": "<1", "kinetic_energy_and_motion": "O 92%; stretches W–O antisymmetrically"}, {"frequency_cm-1": 630, "symmetry": "B", "area_percent_of_strongest": 2, "kinetic_energy_and_motion": "O 94%; stretches W–O antisymmetrically"}, {"frequency_cm-1": 632, "symmetry": "A", "area_percent_of_strongest": 9, "kinetic_energy_and_motion": "O 100%; stretches W–O antisymmetrically"}, {"frequency_cm-1": 749, "symmetry": "A", "area_percent_of_strongest": 23, "kinetic_energy_and_motion": "O 94%; stretches W–O antisymmetrically"}, {"frequency_cm-1": 835, "symmetry": "A", "area_percent_of_strongest": 100, "kinetic_energy_and_motion": "O 100%; stretches W–O symmetrically"}], "other_lines_cm-1": [179, 195, 213, 215, 254, 259, 314, 330, 358, 375, 413], "optical_modes_by_where_symmetry_allows_them": {"Raman and infrared": "10A + 11B"}, "mean_electronic_permittivity": 3.42}, "ground_state": {"method": "r²SCAN", "program": "dft", "energy_above_hull_meV_per_atom": 71, "magnetic_order": "none"}, "notes_on_the_results": {"notes": ["Of the 21 lines, 10 are described in full. What is described has about 85% of the area, and takes in the 8 strongest.", "Polar modes are given at their transverse frequencies, with only the Raman area that is scattered near those. Their longitudinal and oblique waves scatter at other frequencies, up to 863 cm⁻¹, and are left out of the lines, the total and the shares.", "The remaining notes are on the crystal's structure and ground state.", "Another structure of this formula, one from the Materials Project in space group P2_1/c, lies 29 meV per atom below the crystal."]}, "run_times": {"this_property": ["r²SCAN DFPT Γ-point phonons, permittivity and Born charges with their ground state (8 atoms, 72 k-points, 96-point k-mesh for the field's response in a reduced basis): 3.4 min on 16 vCPUs (AMD EPYC).", "r²SCAN DFPT Raman tensors and χ⁽²⁾ with their ground state (8 atoms, 48 k-points, 384-point k-mesh for the field's response in a reduced basis): 9.4 min on 16 vCPUs (Intel Xeon).", "Together these used 3.4 vCPU-hours."]}}